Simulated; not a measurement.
{"formula": "Ti2NiPtGe2", "space_group": "Pm", "property": "relaxed structure and formation energy", "method": {"name": "r²SCAN", "program": "dft", "known_error": "On alloys and other crystals with few anions or none in our tests, it missed measured formation enthalpies by 0.05 eV per atom and volumes by 1.5% on average. Its competing phases and elements may have used any of our builds. Put on one zero, their energies agreed within 0.13 meV per atom in nine of ten, but about one magnetic run in fifty ended in another state."}, "notes": ["A learned potential took the relaxation's first steps, and DFT finished it. No distortion of lower symmetry was looked for, except any that an order of spins or orbitals brings, so the crystal may be unstable against one.", "The values with spin–orbit coupling rest on a further run, with no atom moved. All the others leave it out.", "The hull is built from a list of measured and predicted phases of these elements, in the same method. Most of those were relaxed by a learned potential and then loosely by DFT, which in a few left the potential's cell as it was.", "In our tests the cohesive energies of 22 transition metals missed by 0.4 eV per atom on average, and a compound carries its elements' errors in proportion.", "A label such as Ti1 counts that element's sites, in the structure's order.", "Our list of phases has no other structure of this formula, so none was compared.", "In an intermetallic compound, boride, carbide or silicide of a transition metal, the gap in r²SCAN can be too wide as well as too narrow."], "caution": "Some of these results are doubtful; see the notes after them.", "values": {"formation_energy_eV_per_atom": -0.839, "energy_above_hull_meV_per_atom": 23, "cohesive_energy_eV_per_atom": 5.42, "band_gap_eV": 0.58, "gap_is_direct": false, "least_direct_gap_eV": 0.76, "density_g_per_cm3": 8.45, "volume_Å3_per_atom": 16.2, "magnetic_order": "none", "formation_energy_with_spin_orbit_eV_per_atom": -0.838, "band_gap_with_spin_orbit_eV": 0.48, "least_direct_gap_with_spin_orbit_eV": 0.66, "dimensions_of_bonding": 3, "is_polar": true, "nearest_neighbours_Å": {"Ni–Ge": 2.41, "Ti–Ni": 2.41, "Ti–Pt": 2.53}, "neighbours": {"Ti1, Ti4 and Ti6": "2 Ni at 2.41 to 2.46 Å, 2 Pt at 2.55 to 2.56 Å and 6 Ge at 2.75 to 3.10 Å", "Ti2": "1 Ni at 2.47 Å, 3 Pt at 2.54 Å and 6 Ge at 2.83 to 3.04 Å", "Ti3 and Ti8": "3 Ni at 2.48 to 2.50 Å, 1 Pt at 2.58 to 2.59 Å and 6 Ge at 2.79 to 2.89 Å", "Ti5": "3 Ni (1 at 2.42 and 2 at 2.47 Å), 1 Pt at 2.56 Å and 6 Ge at 2.77 to 2.98 Å", "Ti7": "4 Pt (3 at 2.53 and 1 at 2.55 Å) and 6 Ge at 2.94 to 3.01 Å", "Ni1, Ni2, Ni3 and Ni4": "4 Ge at 2.41 to 2.50 Å and 4 Ti at 2.41 to 2.50 Å", "Pt1, Pt2, Pt3 and Pt4": "4 Ti at 2.53 to 2.59 Å and 4 Ge at 2.55 to 2.59 Å", "Ge1": "4 Ni (1 at 2.46, 2 at 2.48 and 1 at 2.50 Å) and 6 Ti (1 at 2.82, 1 at 2.83 and 4 at 2.84 Å)", "Ge2, Ge5 and Ge8": "2 Ni at 2.45 to 2.47 Å, 2 Pt at 2.55 to 2.59 Å and 6 Ti at 2.75 to 3.10 Å", "Ge3, Ge4 and Ge6": "1 Ni at 2.41 to 2.44 Å, 3 Pt at 2.55 to 2.59 Å and 6 Ti at 2.83 to 3.07 Å", "Ge7": "3 Ni at 2.48 Å, 1 Pt at 2.55 Å and 6 Ti at 2.79 to 2.98 Å"}, "shortest_distances_of_other_pairs_Å": {"Ge–Ge": 3.92, "Ti–Ti": 3.94}, "lowest_mixture_of_other_formulas": [{"formula": "TiNiGe", "space_group": "F-43m", "share_of_atoms": 0.5, "formation_energy_eV_per_atom": -0.749, "structure_is_by_analogy": true}, {"formula": "TiPtGe", "space_group": "F-43m", "share_of_atoms": 0.5, "formation_energy_eV_per_atom": -0.974, "structure_is_from": "the Materials Project"}], "energy_above_that_mixture_meV_per_atom": 23}, "structure": {"cell": {"a": 7.11, "b": 4.085, "c": 13.583, "beta": 99.67}, "sites": [["Ti", "1a", 0, 0, 0], ["Ti", "1a", 0.239, 0, 0.7487], ["Ti", "1a", 0.4857, 0, 0.4847], ["Ti", "1a", 0.7517, 0, 0.2477], ["Ti", "1b", 0.2315, 0.5, 0.2454], ["Ti", "1b", 0.4762, 0.5, 0.992], ["Ti", "1b", 0.737, 0.5, 0.7437], ["Ti", "1b", 0.9869, 0.5, 0.4853], ["Ni", "1a", 0.0544, 0, 0.184], ["Ni", "1a", 0.2985, 0, 0.9328], ["Ni", "1a", 0.8025, 0, 0.4277], ["Ni", "1b", 0.2992, 0.5, 0.4263], ["Pt", "1a", 0.5477, 0, 0.6777], ["Pt", "1b", 0.0501, 0.5, 0.679], ["Pt", "1b", 0.5521, 0.5, 0.1826], ["Pt", "1b", 0.8016, 0.5, 0.9341], ["Ge", "1a", 0.1158, 0, 0.3679], ["Ge", "1a", 0.3542, 0, 0.1175], ["Ge", "1a", 0.6021, 0, 0.8713], ["Ge", "1a", 0.8596, 0, 0.6073], ["Ge", "1b", 0.1219, 0.5, 0.8725], ["Ge", "1b", 0.3578, 0.5, 0.6065], ["Ge", "1b", 0.616, 0.5, 0.3731], ["Ge", "1b", 0.8767, 0.5, 0.1249]], "relaxed_in": "r²SCAN", "before_relaxation": {"source": "a calculated one from the Open Quantum Materials Database", "space_group": "Pm", "cell": {"a": 7.151, "b": 4.106, "c": 13.659, "beta": 99.65}, "sites": [["Ti", "1a", 0, 0, 0], ["Ti", "1a", 0.2398, 0, 0.7488], ["Ti", "1a", 0.485, 0, 0.4852], ["Ti", "1a", 0.7502, 0, 0.2479], ["Ti", "1b", 0.2307, 0.5, 0.2455], ["Ti", "1b", 0.4774, 0.5, 0.9924], ["Ti", "1b", 0.7377, 0.5, 0.7439], ["Ti", "1b", 0.9864, 0.5, 0.4858], ["Ni", "1a", 0.0534, 0, 0.1842], ["Ni", "1a", 0.2993, 0, 0.9329], ["Ni", "1a", 0.8016, 0, 0.428], ["Ni", "1b", 0.2981, 0.5, 0.4266], ["Pt", "1a", 0.5484, 0, 0.6781], ["Pt", "1b", 0.0507, 0.5, 0.6794], ["Pt", "1b", 0.5512, 0.5, 0.1829], ["Pt", "1b", 0.8024, 0.5, 0.9342], ["Ge", "1a", 0.1148, 0, 0.3683], ["Ge", "1a", 0.3532, 0, 0.1175], ["Ge", "1a", 0.6027, 0, 0.8715], ["Ge", "1a", 0.86, 0, 0.6077], ["Ge", "1b", 0.1232, 0.5, 0.8727], ["Ge", "1b", 0.3581, 0.5, 0.6068], ["Ge", "1b", 0.6151, 0.5, 0.3735], ["Ge", "1b", 0.876, 0.5, 0.1251]]}}, "notes_on_the_results": {"notes": ["With a gap as narrow as this crystal's, r²SCAN can put the wrong valley lowest, as it does in Ge.", "The formation energy is relative to ω-Ti (lower in r²SCAN than its usual form), ferromagnetic fcc Ni, fcc Pt and diamond Ge.", "No moments survive from a start with parallel spins.", "The band gap is indirect, from Γ to the zone-boundary point k = (0.5, 0.5, −0.5). The least direct gap lies at Γ. Here k is in the reciprocal axes of the conventional cell."]}, "run_times": {"relaxation_and_ground_state": ["The learned potential PET-OMat, first guess at the structure, which DFT may not use (24 atoms): 7 s on 4 vCPUs (Intel Xeon).", "r²SCAN single point, 3 runs (24 atoms): from 29 s (30 k-points, spin-polarised) to 45 s (144 k-points) on 16 vCPUs (AMD EPYC), summing to 1.7 min.", "r²SCAN single point (24 atoms, 36 k-points): 41 s on 4 vCPUs (AMD EPYC).", "r²SCAN relaxation (24 atoms, 60 k-points, 5 steps): 35 s on 16 vCPUs (AMD EPYC).", "r²SCAN single point with band energies, 2 runs (24 atoms, 70 k-points): 33 s (bands at 20 k-points) and 56 s (bands at 111 k-points) on 16 vCPUs (AMD EPYC).", "r²SCAN+SOC single point with band energies (24 atoms, 36 k-points, bands at 11 k-points): 74 s on 16 vCPUs (AMD EPYC).", "Together these used 84 vCPU-minutes."]}}